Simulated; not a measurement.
{"formula": "K2AlP2S7", "space_group": "C2/m", "property": "relaxed structure and formation energy", "method": {"name": "r²SCAN+rVV10", "program": "dft"}, "notes": ["A learned potential took the relaxation's first steps, and DFT finished it. No distortion of lower symmetry was looked for, except any that an order of spins or orbitals brings, so the crystal may be unstable against one.", "The hull is built from a list of measured and predicted phases of these elements, in the same method. Most of those were relaxed by a learned potential and then loosely by DFT, which in a few left the potential's cell as it was.", "A label such as P1 counts that element's sites, in the structure's order.", "The formation energy is relative to bcc K, fcc Al, black P (measured enthalpies usually start from red P or else from white P, which lies higher) and orthorhombic S₈.", "Our list of phases has no other structure of this formula, so none was compared.", "The gap in r²SCAN+rVV10 is typically 20 to 30% too narrow, by our tests."], "structure": {"cell": {"a": 14.293, "b": 10.268, "c": 8.432, "beta": 110.07}, "sites": [["K", "8j", 0.1686, 0.2195, 0.66], ["Al", "4g", 0, 0.3158, 0], ["P", "4i", 0.0597, 0, 0.9419], ["P", "4i", 0.3924, 0, 0.6907], ["S", "4i", 0.0053, 0, 0.6922], ["S", "4i", 0.2687, 0, 0.4884], ["S", "4i", 0.3719, 0, 0.9266], ["S", "8j", 0.0268, 0.3328, 0.2925], ["S", "8j", 0.137, 0.1666, 0.0401]], "relaxed_in": "r²SCAN+rVV10", "before_relaxation": {"source": "a guess, made by putting other elements into another crystal's structure, and relaxing or resizing it with learned potentials", "space_group": "C2/m", "cell": {"a": 14.608, "b": 10.284, "c": 8.599, "beta": 109.85}, "sites": [["K", "8j", 0.1687, 0.2275, 0.6657], ["Al", "4g", 0, 0.3155, 0], ["P", "4i", 0.0586, 0, 0.941], ["P", "4i", 0.3927, 0, 0.6985], ["S", "4i", 0.0082, 0, 0.6966], ["S", "4i", 0.2695, 0, 0.5052], ["S", "4i", 0.3753, 0, 0.9311], ["S", "8j", 0.0287, 0.3332, 0.2896], ["S", "8j", 0.1339, 0.1662, 0.0389]]}}, "values": {"formation_energy_eV_per_atom": -0.937, "energy_above_hull_meV_per_atom": 0, "cohesive_energy_eV_per_atom": 3.79, "band_gap_eV": 2.53, "gap_is_direct": false, "least_direct_gap_eV": 2.6, "density_g_per_cm3": 2.24, "volume_Å3_per_atom": 24.22, "magnetic_order": "none", "dimensions_of_bonding": 3, "is_polar": false, "nearest_neighbours_Å": {"P–S": 1.98, "Al–S": 2.37, "K–S": 3.18}, "neighbours": {"K": "9 S at 3.18 to 3.87 Å [1 more S at 4.27 Å]", "Al": "6 S (2 at 2.37, 2 at 2.42 and 2 at 2.56 Å) [AlS₆ octahedron, angles 81 to 101°]", "P1": "3 S (1 at 1.98 and 2 at 2.05 Å) and 1 P at 2.24 Å", "P2": "4 S (1 at 1.99, 2 at 2.05 and 1 at 2.11 Å)", "S1": "1 P at 1.98 Å and 4 K (2 at 3.32 and 2 at 3.87 Å)", "S2": "1 P at 1.99 Å and 4 K (2 at 3.26 and 2 at 3.38 Å)", "S3": "1 P at 2.11 Å, 2 Al at 2.56 Å and 2 K at 3.75 Å", "S4 and S5": "1 P at 2.05 Å, 1 Al at 2.37 to 2.42 Å (P–S–Al 91 to 100°) and 2 K at 3.18 to 3.43 Å"}, "shortest_distances_of_other_pairs_Å": {"Al–Al": 3.78, "K–P": 3.85}, "lowest_mixture_of_other_formulas": [{"formula": "KAlP2S7", "space_group": "C2", "share_of_atoms": 0.458, "formation_energy_eV_per_atom": -0.754, "structure_is_from": "OQMD"}, {"formula": "K4P2S6", "space_group": "P2_1/c", "share_of_atoms": 0.25, "formation_energy_eV_per_atom": -1.123, "structure_is_from": "the Materials Project"}, {"formula": "KAlP2S6", "space_group": "Fdd2", "share_of_atoms": 0.208, "formation_energy_eV_per_atom": -0.791, "structure_is_from": "our own calculations"}, {"formula": "KAlS2", "space_group": "C2/c", "share_of_atoms": 0.083, "formation_energy_eV_per_atom": -1.534, "structure_is_from": "Alexandria"}], "energy_above_that_mixture_meV_per_atom": -18}, "notes_on_the_results": {"notes": ["Through its 6 S, Al shares edges with 1 Al and 2 P, and corners with 2 P. Through its 3 S, P1 shares corners with 2 Al. Through its 4 S, P2 shares edges with 2 Al. That count leaves out K.", "No moments survive from a start with parallel spins.", "The band gap is indirect, from the zone-boundary point k = (1, 0, −0.5) to Γ. The least direct gap lies at a point near k = (0.41, 0, −0.2). Here k is in the reciprocal axes of the conventional cell."], "on_the_method": {"known_error": "On compounds with a large volume per atom in our tests, it missed measured formation enthalpies by 0.06 eV per atom and volumes by 1.7% on average. Its competing phases and elements may have used any of our builds. Put on one zero, their energies agreed within 0.13 meV per atom in nine of ten, but about one magnetic run in fifty ended in another state."}}, "run_times": {"relaxation_and_ground_state": ["The learned potential PET-MAD, first guess at the structure, which DFT may not use (24 atoms): 10 s on 4 vCPUs (Intel Xeon).", "r²SCAN+rVV10 single point, 2 runs (24 atoms): 6 s (18 k-points, spin-polarised) and 13 s (75 k-points) on 16 vCPUs.", "r²SCAN+rVV10 relaxation (24 atoms, 18 k-points, 7 steps): 13 s on 16 vCPUs (AMD EPYC).", "r²SCAN+rVV10 single point with band energies, 4 runs (24 atoms, 18 k-points): from 7 s (bands at 34 k-points) to 14 s (bands at 51 k-points) on 16 vCPUs (AMD EPYC), summing to 45 s.", "Together these used 21 vCPU-minutes."]}}